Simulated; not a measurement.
{"film": "amorphous InGaZnO₄", "defect": "two H in an oxygen vacancy", "method": "Plane-wave PAW DFT in VASP 6.6.1, with the potentials In_d, Ga_d_GW, Zn, O and H, at 450 eV, in a periodic amorphous cell of about 72 metal atoms, made self-consistent at the one k-point (¼, ¼, ¼). Each run begins with a rough one in PBEsol, which in a charged cell gives a BRMIX warning, as it starts from neutral atoms. Every run is a single point at a structure that r²SCAN relaxed in our DFT code, in a cell that a learned potential had quenched. A defect's structure is a minimum from a search about one site. It needn't be the lowest there, nor its charge the stable one. The cell has one defect for about 100 O, and a uniform background cancels any charge. Its O are matched to the perfect film's by the least movement, which also names any vacant site, and a distance from the defect is from the nearest of that site and its H. r²SCAN and LAK are meta-GGAs, and HSE06 is a screened hybrid. A shift is a core electron's binding energy, as XPS sees it, less its element's mean in the perfect cell. An initial-state shift has no hole, and is that of the depth of r²SCAN's 1s level, for the metals too. A shift with the hole comes from the cost in total energy of taking an electron from one atom's O 1s, In 3d, Ga 2p or Zn 2p shell and out of the cell, while the valence electrons relax, without spin, and the atoms and the other core electrons are held. That cost less the 1s level's depth is set against its mean over eight O, or two atoms of that metal, drawn at random from the perfect cell, and the difference is added to the initial-state shift. A defect's cell is aligned with the perfect one on the levels of the half of the atoms that lie furthest from the defect. The atoms described are any hydroxyl's O, the nearest metal to any H on metal and, where electrons are trapped, the nearby metal or pair of metals whose spheres gain most s electrons in r²SCAN. Beside an H, those must also match the metals that hold the electrons in our DFT code. If that leaves no O or no metal, the most changed one is added, which is that within 4 Å whose 1s level the defect moves most, up or down. In, Ga and Zn count as bonded to O within 2.65, 2.35 and 2.5 Å, and to H within 2.45, 2.2 and 2.25, and H to O within 1.3.", "film's_making": "The film is modelled by 8 cubic, periodic and stoichiometric cells of 168 atoms, with no surface and no hydrogen of their own. A learned potential cooled each from a melt, at 10 K/ps from 1,900 to 700 K, at no pressure. r²SCAN relaxed the cells to zero pressure, though a cube keeps a shear stress of about 1 GPa, and aged them: it put a vacancy (neutral, and +2) or a proton at each O, or a hydride beside each metal atom, relaxed, undid that and relaxed again, and kept any form that was over 0.04 eV lower with no O–O or metal–metal bond. A wider search can still find lower ones. A sputtered or ALD film isn't made so, and its structure may differ.", "known_errors": "An initial-state shift can have the wrong sign beside a defect: in our first 450 or so defects, r²SCAN's hole added 0.4 to 1.0 eV at a hydroxyl, and took 0.3 to 1.0 eV from a metal with trapped electrons, 0.2 ± 0.1 from a hydride's metal and 0.1 ± 0.2 from an O beside a vacancy. Beside a charged defect that was alone, with no free carriers, the shifts would be roughly 0.2 eV higher for each positive charge and lower for each negative one, which can be 100% of them, and that isn't added. The few drawn atoms leave the zero of the shifts with a hole unsure by about 0.04 eV, or 8% of a shift of 0.5 eV. In five defects' cells, a cutoff of 600 eV or four k-points moved r²SCAN's shifts by at most 0.01 eV, or 2% of their mean size. Between gases, such shifts were within about 5% of those of PySCF with all electrons, though each metal had only two or three gases. No larger cell was tried, and no second code has repeated a film.", "lab_check": "Against hydroxyls' measured O 1s shifts in eight crystalline hydroxides and oxyhydroxides, r²SCAN's were 14% (0.16 eV) off on average, mostly too small, which passes our bar of 25%. LAK's and HSE06's were 12% off. In amorphous InGaZnO₄, ZnGa₂O₄ and ZnAl₂O₄, seven separations of O 1s from a metal's line, less the same in that metal's own oxide, were 92% (0.23 eV) off in r²SCAN, which misses that bar, though the sources themselves scatter by 0.1 to 0.3 eV. The shifts of metal–metal bonds in GaSe and InSe had the right sign and were 33% too small, but are too few for a test. No shift at a vacancy or a hydride was checked.", "series": "XPS shifts: pairs of H in oxygen vacancies in amorphous InGaZnO₄", "cell": {"name": "cell 3, site 110", "atoms_with_no_defect": "In24 Ga24 Zn24 O96", "side_Å": 12.92, "film's_density_g/cm³": 5.84}, "charge": "0", "hydrogen_is": "two H on metals", "metals_about_the_vacant_site_in_the_perfect_film": "In2Zn", "atoms_within_4_Å_of_the_defect_or_described_below,_by_their_numbers_in_this_cell,_xyz_in_Å": "the vacant site: -1.06 0.99 -1.92; H 167: 0.00 0.00 0.00; H 168: -1.66 0.97 -2.10; In 4: -1.94 -0.49 -3.00; In 6: -1.82 0.44 0.28; In 19: 0.64 -1.00 1.59; O 148: -1.35 -0.33 2.25; O 142: -2.28 -1.49 -0.91; O 98: 0.66 -2.72 0.30; O 105: -1.12 2.42 0.99; O 166: -1.34 3.36 -3.78; O 130: 2.77 -0.94 0.47; O 87: 1.97 2.23 0.17; O 77: -1.15 0.17 -4.99; O 120: -2.89 3.53 -1.00; O 157: -3.75 1.07 0.23; Zn 62: 0.46 3.49 -3.12; O 125: 1.12 0.59 2.91; O 103: 0.19 3.89 -1.35; O 117: 1.22 -2.02 -2.20; Ga 42: 3.14 0.89 0.13; In 18: -0.64 -2.94 -1.34; Ga 47: -1.24 3.82 -0.20; Ga 37: -2.79 4.05 -2.74; Ga 43: 2.37 -2.27 -0.80; In 13: 1.00 2.62 1.96; O 154: -3.56 -0.93 -4.26; In 10: -1.85 2.21 -5.40; O 84: -1.21 -2.38 -3.29; O 73: -4.23 3.40 -3.61; O 127: 1.82 2.53 -4.02; O 114: 0.58 -2.49 3.04; O 132: -5.08 -1.06 -1.72", "atoms": [{"line": "O 1s of atom 87", "is": "the most changed O within 4 Å", "neighbours_(and_how_many_O_each_metal_has)": "Ga at 1.78 Å (4 O), In at 2.07 Å (6 O), In at 2.36 Å (6 O)", "from_the_defect_Å": 2.98, "in_the_perfect_film": "Ga at 1.81 Å (4 O), In at 2.13 Å (6 O), In at 2.29 Å (6 O)", "moved_from_there_Å": 1.39, "initial-state_shift_in_r²SCAN_eV": -0.45, "of_which_the_change_from_the_perfect_film_eV": -0.52, "shift_with_the_hole_eV": {"r²SCAN": -0.43, "LAK": -0.41, "HSE06": -0.44}}, {"line": "In 3d of atom 6", "is": "the nearest metal to an H on metal", "neighbours": "O at 2.03, 2.16, 2.22 and 2.32 Å; H at 1.89 and 2.45 Å; nearest metal In at 3.13 Å", "from_the_defect_Å": 1.89, "in_the_perfect_film": "O at 2.07, 2.07, 2.08, 2.19 and 2.37 Å; nearest metal In at 3.21 Å", "moved_from_there_Å": 0.4, "initial-state_shift_in_r²SCAN_eV": 0.27, "of_which_the_change_from_the_perfect_film_eV": 0.51, "shift_with_the_hole_eV": {"r²SCAN": 0.06, "LAK": 0.06, "HSE06": 0.06}}, {"line": "In 3d of atom 4", "is": "the nearest metal to an H on metal", "neighbours": "O at 2.05, 2.09, 2.24 and 2.34 Å; H at 1.75 Å; nearest metal In at 3.17 Å", "from_the_defect_Å": 1.75, "in_the_perfect_film": "O at 2.03, 2.05, 2.08, 2.20 and 2.24 Å; nearest metal In at 3.07 Å", "moved_from_there_Å": 0.06, "initial-state_shift_in_r²SCAN_eV": 0.34, "of_which_the_change_from_the_perfect_film_eV": 0.47, "shift_with_the_hole_eV": {"r²SCAN": 0.24, "LAK": 0.24, "HSE06": 0.22}}], "other_atoms_within_4_Å": {"columns": "the atom (and its neighbours), its distance from the defect in Å, its initial-state shift in r²SCAN, and the change in that from the perfect film, in eV", "rows": ["In 19 (5 O and 1 H, was 6 O) 1.98 0.16 0.16", "O 148 (In3Zn, was In2Zn) 2.65 -0.31 -0.06", "O 142 (In3Ga) 2.81 0.11 -0.01", "O 98 (In2GaZn) 2.82 -0.08 -0.05", "O 105 (In2GaZn) 2.85 -0.04 0.03", "O 166 (In2GaZn) 2.93 0.40 0.24", "O 130 (In2Ga2) 2.96 0.79 0.19", "O 77 (In3Zn) 3.04 0.32 -0.09", "O 120 (InGa2) 3.05 0.07 -0.06", "O 157 (In2Ga) 3.14 -0.56 -0.06", "Zn 62 (4 O) 3.17 0.17 0.58", "O 125 (In3Zn) 3.17 0.16 0.16", "O 103 (InGaZn) 3.21 -0.46 0.04", "O 117 (In2Ga) 3.23 -0.52 -0.02", "Ga 42 (4 O) 3.26 -0.04 -0.28", "In 18 (6 O) 3.30 -0.17 -0.11", "Ga 47 (4 O) 3.32 -0.33 -0.06", "Ga 37 (4 O) 3.34 -0.04 0.01", "Ga 43 (5 O) 3.38 -0.24 0.01", "In 13 (6 O) 3.42 -0.48 -0.40", "O 154 (In2Ga) 3.45 -0.06 -0.05", "In 10 (5 O) 3.53 0.06 -0.01", "O 84 (In2Ga) 3.59 -0.55 0.09", "O 73 (InGaZn) 3.85 -0.23 0.02", "O 127 (GaZn2) 3.88 0.40 0.16", "O 114 (InGaZn2) 3.97 -0.03 -0.04", "O 132 (InGa2) 4.00 -0.02 -0.05"]}, "initial-state_shifts_in_r²SCAN_of_the_cell's_95_O": {"mean_change_from_the_perfect_film_of_the_19_within_4_Å_eV": 0.0, "greatest_eV": {"here": 0.93, "at_the_same_sites_in_the_perfect_film": 1.0}, "number_over_+0.8_eV": {"here": 2, "at_the_same_sites_in_the_perfect_film": 2}}, "mean_seconds_for_one_hole_on_16_vCPUs,_with_the_last_two_starting_from_r²SCAN's_orbitals": {"the start in PBEsol": 263, "r²SCAN": 430, "LAK": 510, "HSE06": 2632}, "run_times": ["r²SCAN ground state, with core levels and field gradients, in VASP, 2 runs (168 to 169 atoms): 440 to 574 s each on 16 vCPUs (AMD EPYC).", "single points with a core hole in r²SCAN, then LAK, then HSE06, in VASP, 3 runs (169 atoms): 2,352 to 5,012 s each on 16 vCPUs (AMD EPYC, Intel Xeon).", "LAK ground state, with core levels and field gradients, in VASP (169 atoms): 1,256 s on 16 vCPUs (AMD EPYC).", "HSE06 ground state, with core levels and field gradients, in VASP (169 atoms): 3,553 s on 16 vCPUs (AMD EPYC)."]}